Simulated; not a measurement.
{"formula": "Eu4As2O", "space_group": "I4/mmm", "property": "magnetic ordering temperature, exchange couplings and magnons", "method": {"name": "r²SCAN+U (U = 5.4 eV on Eu) linear response, with a classical Monte Carlo", "program": "The DFT code and UppASD 6.0.2"}, "notes": ["These values belong to the calculated collinear order, which may well not be the real one, and another order would have others.", "The spins are turned slightly, with all the electrons free to relax, and the energy is mapped on E = −Σ J e·e over pairs of unit vectors, so a positive J favours parallel spins.", "The model leaves out anisotropy, which can hold a collinear order against a small gain.", "The Curie–Weiss temperature is much rougher than an ordering temperature, and can have the wrong sign where couplings compete.", "A coupling's neighbours are the number of such pairs that an atom of its first site has, on average.", "An element's sites are numbered as they come in the structure.", "The remaining notes are on the crystal's structure and ground state.", "r²SCAN can make the volume of a compound of divalent Eu 5% too small."], "caution": "Some of these results are doubtful; see the notes after them.", "structure": {"cell": {"a": 4.71, "c": 15.83}, "sites": [["Eu", "4c", 0, 0.5, 0], ["Eu", "4e", 0, 0, 0.1725], ["As", "4e", 0, 0, 0.3647], ["O", "2a", 0, 0, 0]], "relaxed_in": "r²SCAN+rVV10", "starting_structure": "a measured one from the Crystallography Open Database"}, "values": {"curie_temperature_K": null, "mean_field_temperature_K": null, "curie_weiss_temperature_K": 87, "model_keeps_the_order": false, "magnon_bandwidth_meV": null, "mean_spins_with_what_they_induce_μB": {"Eu1": 6.99, "Eu2": 7.01}, "chief_couplings": [{"pair": "Eu1–Eu1", "distance_Å": 3.33, "neighbours": 4, "J_meV": 6.23}, {"pair": "Eu1–Eu1", "distance_Å": 4.71, "neighbours": 2, "J_meV": 1.0}, {"pair": "Eu1–Eu1", "distance_Å": 4.71, "neighbours": 2, "J_meV": 0.38}, {"pair": "Eu1–Eu2", "distance_Å": 3.61, "neighbours": 4, "J_meV": 3.08}, {"pair": "Eu1–Eu2", "distance_Å": 5.69, "neighbours": 4, "J_meV": -0.61}, {"pair": "Eu1–Eu2", "distance_Å": 5.93, "neighbours": 8, "J_meV": -0.25}, {"pair": "Eu2–Eu2", "distance_Å": 4.14, "neighbours": 4, "J_meV": 1.1}, {"pair": "Eu2–Eu2", "distance_Å": 6.66, "neighbours": 4, "J_meV": -1.14}]}, "ground_state": {"method": "r²SCAN+rVV10", "program": "dft", "energy_above_hull_meV_per_atom": 3, "magnetic_order": "ferromagnetic"}, "notes_on_the_results": {"notes": ["Europium's couplings are weak, so they can be sensitive to the PAW data, to the U, and to the orbitals on which that acts, which here are orthogonalised pseudo-atomic ones.", "In this calculation it is a metal.", "All of one atom's couplings add up to: Eu1 +37.1, Eu2 +8.05 meV. The model fades them out between 12 and 24 Å, and each sum is of the faded ones, though the chief couplings are given whole.", "Cooled in UppASD, the model ends in a spiral with a period of about 24 Å, 0.32 meV per spin below this order. That gain is 2.7% of the cooled state's energy. In that state the Eu2–Eu2 pairs at 4.14 Å that are parallel in this order have a mean cosine of −0.04, and the Eu1–Eu2 pairs at 5.69 Å that are parallel in this order have a mean cosine of −0.27.", "In a classical Monte Carlo (UppASD) the cooled state orders at 75 K, against 127 K in mean field. Since that state isn't the collinear order that was calculated, neither of its temperatures is given as a value. Couplings from small turns may not hold so far from the calculated order, so they suggest only that turning some spins would lower it.", "The response is on a k-mesh of 512 points, with a smearing of 0.1 eV. The DFT code warned that this smearing is too wide for a gap on that mesh, so the couplings may be far from those at 0 K.", "A metal's distant couplings converge slowly. In our test on 142 metals of up to 16 atoms, by the force theorem, a k-mesh 1.5 times as fine, with the couplings faded out by 36 Å, changed the mean-field temperature by a median 1%. It changed those stiffnesses and magnon speeds that we would give as values by a median 3%, and one in ten by over 14%, and it reversed the order's stability against small turns in 9 of the metals.", "The remaining notes are on the crystal's structure and ground state.", "Its volume ends 6% smaller than in the measured structure from which it began, which is beyond the usual error.", "r²SCAN puts europium's filled 4f states too high, which often closes a gap, and then makes its magnetic order unreliable. In that functional the crystal's electrons nearly fill whole bands, so the real one may well be a semiconductor.", "r²SCAN+rVV10 can choose the wrong magnetic order in a metal."]}, "run_times": {"this_property": ["r²SCAN+U single point (7 atoms, 100 k-points, spin-polarised, light settings): 13 s on 4 vCPUs (AMD EPYC).", "r²SCAN+U single point with exchange couplings (7 atoms, 512 k-points, spin-polarised): 3.9 min on 16 vCPUs (Intel Xeon).", "UppASD, classical Heisenberg Monte Carlo temperature scan with the model's ground state (4 spins and 2,619 couplings per cell, supercells of some thousands of spins): 7.1 min on 2 vCPUs (AMD EPYC).", "Together these used 78 vCPU-minutes."]}}